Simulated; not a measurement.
{"formula": "Cs2Gd4Cu4S9", "space_group": "C2/m", "property": "altermagnetism and spin splitting", "method": {"name": "r²SCAN", "program": "dft", "known_error": "Its classing of a given order agreed with a second analysis for all 137 antiferromagnets in our tests, so it is as sure as the calculated order and structure."}, "notes": ["These values belong to the calculated collinear order, which may well not be the real one, and another order would have others.", "The remaining notes are on the crystal's structure and ground state.", "r²SCAN can choose the wrong magnetic order, or give one to a crystal that really has none."], "structure": {"cell": {"a": 14.094, "b": 3.998, "c": 16.351, "beta": 108.05}, "sites": [["Cs", "4i", 0.0286, 0, 0.7676], ["Gd", "4i", 0.2293, 0, 0.6016], ["Gd", "4i", 0.3467, 0, 0.9466], ["Cu", "4i", 0.2397, 0, 0.218], ["Cu", "4i", 0.4304, 0, 0.5378], ["S", "2a", 0, 0, 0], ["S", "4i", 0.1415, 0, 0.4276], ["S", "4i", 0.2925, 0, 0.0965], ["S", "4i", 0.3334, 0, 0.7751], ["S", "4i", 0.3966, 0, 0.3832]], "relaxed_in": "r²SCAN", "starting_structure": "a calculated one from the Open Quantum Materials Database"}, "values": {"is_altermagnet": false, "largest_spin_moment_within_a_sphere_μB": 6.96}, "ground_state": {"method": "r²SCAN", "program": "dft", "energy_above_hull_meV_per_atom": 6, "magnetic_order": "antiferromagnetic"}, "notes_on_the_results": {"notes": ["In the calculated order, spins are parallel out to 4.00 Å, and opposed in all of the Gd1–Gd1 pairs at 4.07 Å and in all of the Gd2–Gd2 pairs at 4.13 Å. An element's sites are numbered as they come in the structure. The real crystal's pattern can be another.", "It isn't an altermagnet, since an inversion takes one spin's atoms to the other's, which makes the two spins' bands the same at every k-point. None of the orders that were searched is one.", "The remaining notes are on the crystal's structure and ground state.", "At its size, the gap in r²SCAN is typically 20 to 40% too narrow, by our tests, and can be under half the real one."]}}